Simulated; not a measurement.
{"formula": "Zr2Rh3Cu4", "space_group": "C2/m", "property": "electric field gradients and quadrupole couplings", "method": {"name": "r²SCAN", "program": "dft", "known_error": "In our tests on 74 crystals, 83 quadrupole couplings of various elements lay typically 10% from the measured ones, and within 25% four times in five, though small ones can be far off."}, "notes": ["The gradients are for atoms at rest. Vzz is the tensor's principal value of largest size. A coupling is the size of eQVzz/h, for the isotope's tabulated quadrupole moment Q (Stone, IAEA, INDC(NDS)-0833, 2021). A site's number counts its element's sites in the structure's order."], "caution": "Some of these results are doubtful; see the notes after them.", "structure": {"cell": {"a": 9.034, "b": 3.794, "c": 8.212, "beta": 112.87}, "sites": [["Zr", "4i", 0.332, 0, 0.7704], ["Rh", "2a", 0, 0, 0], ["Rh", "4i", 0.342, 0, 0.4419], ["Cu", "4i", 0.0052, 0, 0.6676], ["Cu", "4i", 0.3314, 0, 0.1067]], "relaxed_in": "r²SCAN", "starting_structure": "a calculated one from the Alexandria database"}, "values": {"sites": {"Zr": {"Vzz_1e21_V_per_m2": 2.81, "asymmetry": 0.91, "isotope": "91Zr", "quadrupole_coupling_size_MHz": 12.0, "highest_NQR_line_MHz": 3.21}, "Rh1": {"Vzz_1e21_V_per_m2": -15.3, "asymmetry": 0.04}, "Rh2": {"Vzz_1e21_V_per_m2": -5.25, "asymmetry": 0.66}, "Cu1": {"Vzz_1e21_V_per_m2": 2.4, "asymmetry": 0.54, "Vzz_axis": "along its bonds to Rh and Zr", "isotope": "63Cu", "quadrupole_coupling_size_MHz": 12.8, "highest_NQR_line_MHz": 6.7}, "Cu2": {"Vzz_1e21_V_per_m2": 0.63, "asymmetry": 0.73, "Vzz_axis": "at 56° to its shortest bond (to Cu)", "isotope": "63Cu", "quadrupole_coupling_size_MHz": 3.36, "highest_NQR_line_MHz": 1.82}}}, "ground_state": {"method": "r²SCAN", "program": "dft", "energy_above_hull_meV_per_atom": 94, "magnetic_order": "none"}, "notes_on_the_results": {"notes": ["By Löwdin's projections, Cu1's d orbitals hold 9.71 electrons, and dxy + dx²−y² − (dxz + dyz)/2 − dz² is +0.02, with z along the axis of Vzz; Cu2's d orbitals hold 9.71 electrons, and dxy + dx²−y² − (dxz + dyz)/2 − dz² is 0.00, with z along the axis of Vzz. These counts move charge from anions to cations, so they compare only between sites with like neighbours, and to about 0.03 electron. A positive imbalance makes Vzz more positive, but uneven p orbitals, which aren't counted, often outweigh it.", "At Zr, Rh1 and Rh2, a coarser mesh of k-points may change the gradient by up to a quarter, or by 0.04 × 10²¹ V/m² where it is small.", "Where the asymmetry is near 1, Vzz's sign and axis say little."]}, "run_times": {"this_property": ["r²SCAN single point with electric field gradients, 2 runs (9 atoms): 71 s (1,512 k-points) and 1.8 min (3,240 k-points) on 16 vCPUs (Intel Xeon).", "r²SCAN single point (9 atoms, 800 k-points): 45 s on 16 vCPUs (Intel Xeon).", "Together these used 60 vCPU-minutes."]}}